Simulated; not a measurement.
{"formula": "C18H18Br2N2", "space_group": "P2_1/c", "property": "point defect", "of": {"defect": "P on N's site"}, "method": {"name": "HSE06 supercell at one k-point, with the atoms held where r²SCAN+rVV10 left them after a search in PBEsol, and corrected for its size", "program": "VASP 6.6.1, with our DFT code for the band gap and the permittivities, and pydefect 0.10.1 for the correction"}, "notes": ["Charges from +2 to −2 were calculated, in a supercell of 160 atoms whose images lie 12.4 Å apart. There, at one mean-value k-point, away from Γ, VASP relaxed 17 defect structures with PBEsol, and then, with r²SCAN+rVV10, the best at each charge that the defect held. A relaxation stops, often at its first step in the second functional, once it is predicted to gain under 4 meV more in the first or 8 meV in the second, and that gain is counted. One that runs out of steps may have up to 50 meV left. The size correction (after Kumagai and Oba) uses a static permittivity taken as 2.7 to 4.0 by axis. In our DFT code's perturbation theory with r²SCAN a polar vibration is too near zero in frequency to fix the permittivity, and that vibration is taken as real and very soft.", "An electron that might trap itself beside it wasn't sought. Only the nearest neighbours are listed, so longer bonds may be left out.", "The remaining notes are on the crystal's structure and ground state.", "In a crystal of molecules, the gap in r²SCAN+rVV10 was typically 35 to 45% narrower than by G₀W₀ in our tests."], "caution": "Some of these results are doubtful; see the notes after them.", "values": {"host_band_gap_eV": 4.16, "stable_charges": [2, 0], "transition_levels": [{"charges": "+2/0", "above_valence_band_eV": 0.28, "below_conduction_band_eV": 3.87}]}, "structure": {"cell": {"a": 11.136, "b": 9.302, "c": 8.221, "beta": 98.41}, "sites": [["C", "4e", 0.0049, 0.1863, 0.4483], ["C", "4e", 0.0099, 0.0305, 0.2155], ["C", "4e", 0.0559, 0.6169, 0.1899], ["C", "4e", 0.1301, 0.1745, 0.4892], ["C", "4e", 0.1346, 0.0169, 0.2541], ["C", "4e", 0.1866, 0.638, 0.2363], ["C", "4e", 0.193, 0.0906, 0.3905], ["C", "4e", 0.3699, 0.6312, 0.4157], ["C", "4e", 0.433, 0.0105, 0.9675], ["H", "4e", 0.039, 0.0264, 0.8885], ["H", "4e", 0.0463, 0.7514, 0.9766], ["H", "4e", 0.1853, 0.5474, 0.6776], ["H", "4e", 0.1775, 0.2293, 0.596], ["H", "4e", 0.2353, 0.6827, 0.1406], ["H", "4e", 0.3879, 0.7073, 0.5184], ["H", "4e", 0.3868, 0.0607, 0.0617], ["H", "4e", 0.4076, 0.6782, 0.311], ["H", "4e", 0.4224, 0.0838, 0.862], ["N", "4e", 0.2401, 0.6097, 0.3803], ["Br", "4e", 0.3646, 0.0757, 0.4434]], "relaxed_in": "r²SCAN+rVV10", "starting_structure": "a measured one from the Crystallography Open Database"}, "ground_state": {"method": "r²SCAN+rVV10", "program": "our DFT code", "energy_above_hull_meV_per_atom": 255, "magnetic_order": "none"}, "notes_on_the_results": {"notes": ["VASP then ran HSE06 on four of the defect's structures and on the perfect cell, with the atoms held. Those are the states that were stable in r²SCAN or might become so, and the hybrid hasn't tested any other charge. The valence-band top is the perfect cell's highest level, moved by r²SCAN's step from its k-point to the true top, and the gap of 4.2 eV is HSE06's by our DFT code.", "As the Fermi level rises through the gap, the defect's charge goes from +2 to 0. (+2/0) lies 0.28 eV above the valence-band top and 3.87 eV below the conduction-band bottom. It takes more than one electron at once (negative U), and there the charge +1 lies 0.29 eV higher. No negative state was found to be stable in the gap (though the crossing (0/−1) lies only 0.20 eV inside the conduction band).", "Counting from the valence-band top, the study from r²SCAN+rVV10's energies, in the same gap, has (+2/0) at 0.27 eV.", "At a charge of 0, it has 2 C at 1.68 to 1.83 Å, where N had 2 C at 1.27 to 1.45 Å. At a charge of +2, it has 1 H at 1.39 Å and 1 C at 1.67 Å, where N had 2 C at 1.27 to 1.45 Å (of which 1 C is now 1.81 Å away), and lies 1.1 Å off the site, and one H atom has moved 4.1 Å off its site.", "At a charge of −1, HSE06 leaves a force of 1.0 eV/Å, net of any in the perfect cell, on an atom of a localised state that misses being stable by 0.20 eV, so that state might gain up to some tenths of an eV by relaxing.", "That near the valence-band top, and at so high a charge, (+2/0) may not lie in the gap at all, given the error of the correction for the cell's size.", "In the study in r²SCAN, the last hole at a charge of +2 is bound hardly more deeply, if at all, than one that traps itself in the perfect crystal, which gains 0.47 eV with its self-interaction avoided. So it may belong or pass to the host, and that charge may not be stable. HSE06 often makes so wide a gap too narrow, by a few tenths of an eV or, in the widest, by over 2 eV, so levels may lie further from one edge or both than is given, and one just inside the true gap may be missed."], "on_the_method": {"known_error": "This sort of defect wasn't checked systematically, but donors' levels deeper than 0.1 eV were 0.3 eV from measured ones on average, and anion vacancies' 0.5 eV."}}, "run_times": {"this_property": ["Our DFT code, r²SCAN single point, 2 runs (80 atoms): 9 s (12 k-points) and 15 s (54 k-points) on 16 vCPUs.", "Our DFT code, r²SCAN single point with band energies, 3 runs (80 atoms): from 21 s (12 k-points, bands at 20 k-points) to 30 s (12 k-points, bands at 51 k-points) on 16 vCPUs (Intel Xeon), summing to 74 s.", "Our DFT code, HSE06 single point with band energies (80 atoms, 8 k-points, bands at 1 k-point): 1.9 min on 32 vCPUs (Intel Xeon).", "Our DFT code, r²SCAN DFPT Γ-point phonons, permittivity and Born charges with their ground state (80 atoms, 12 k-points, further k-points of its own for the field's response): 5.4 min on 16 vCPUs (Intel Xeon).", "pydefect, finite-size charge corrections, 20 runs: 2 to 3 s each on 4 vCPUs (AMD EPYC), summing to 41 s.", "Its runs, timed or not, include those on the perfect crystal, and the semilocal search for the defect's structures."]}}